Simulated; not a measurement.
{"formula": "Pb4FeSb6S14", "space_group": "P2_1/c", "property": "relaxed structure and ground state", "method": {"name": "RPBE", "program": "dft", "in_general": "The crystal is relaxed with density functional theory in a plane-wave PAW code, using RPBE, a GGA functional, with spin. DFT starts from a learned potential's guess (PET-MAD or PET-OMat) where that lies near the starting structure, and from the starting structure too where the guess goes far. A few collinear magnetic orders are tried wherever a moment survives, and the relaxation keeps the starting symmetry unless such an order lowers it. All this is at 0 K, for perfectly ordered crystals, without zero-point energy, spin–orbit coupling, a Hubbard U or long-range dispersion forces.", "caveats": ["Spin–orbit coupling, which is left out, may narrow or close this gap. In our tests on 186 insulators with lead, pooled over methods from PBE and r²SCAN to hybrids and G₀W₀, it took 0.3 eV off the gap in the median, and up to 1.4."]}, "values": {"volume_Å3_per_atom": 29.84, "density_g_per_cm3": 4.59, "formation_energy_eV_per_atom": -0.305, "band_gap_eV": 0.26, "least_direct_gap_eV": 0.47, "magnetic_order": "antiferromagnetic", "net_spin_moment_μB_per_formula_unit": 0.0, "largest_atomic_spin_moment_μB": 3.31}, "structure": {"cell": {"a": 4.081, "b": 21.343, "c": 17.14, "beta": 91.91}, "sites": [["Pb", "4e", 0.036, 0.1362, 0.1725], ["Pb", "4e", 0.0536, 0.2477, 0.4079], ["Fe", "2a", 0, 0, 0], ["Sb", "4e", 0.4055, 0.6722, 0.904], ["Sb", "4e", 0.3925, 0.5765, 0.13], ["Sb", "4e", 0.4237, 0.0403, 0.8259], ["S", "4e", 0.0112, 0.5877, 0.5898], ["S", "4e", 0.0198, 0.0269, 0.2688], ["S", "4e", 0.0539, 0.1235, 0.4631], ["S", "4e", 0.0899, 0.2036, 0.6817], ["S", "4e", 0.4318, 0.7287, 0.4787], ["S", "4e", 0.4529, 0.6724, 0.2092], ["S", "4e", 0.4844, 0.549, 0.4158]], "relaxed_in": "RPBE", "starting_structure": "a measured one from the Crystallography Open Database", "before_relaxation": {"space_group": "P2_1/c", "cell": {"a": 4.024, "b": 19.074, "c": 15.737, "beta": 91.89}, "sites": [["Pb", "4e", 0.0362, 0.1406, 0.1823], ["Pb", "4e", 0.0585, 0.2398, 0.4253], ["Fe", "2a", 0, 0, 0], ["Sb", "4e", 0.3814, 0.6591, 0.87], ["Sb", "4e", 0.3819, 0.5488, 0.1042], ["Sb", "4e", 0.4109, 0.0633, 0.8198], ["S", "4e", 0.0126, 0.6063, 0.5812], ["S", "4e", 0.031, 0.0038, 0.2859], ["S", "4e", 0.0452, 0.1021, 0.503], ["S", "4e", 0.077, 0.2036, 0.7243], ["S", "4e", 0.4301, 0.7309, 0.4479], ["S", "4e", 0.4492, 0.6591, 0.1826], ["S", "4e", 0.4767, 0.5437, 0.4042]]}}, "measured": ["The calculation began from the structure of COD 9012800 (Léone et al., Solid State Sciences, 2003, doi:10.1016/S1293-2558(03)00090-6)."], "notes_on_the_results": {"notes": ["Relaxed Pb₄FeSb₆S₁₄: space group P2_1/c, 50 atoms in the primitive cell, 29.84 Å³ per atom, 4.59 g/cm³", "Neighbours: Pb1 has 6 S at 2.86 to 3.43 Å [1 more S at 3.73 Å]. Pb2 has 5 S (3 at 2.81 to 2.87 and 2 at 3.26 to 3.31 Å) [1 more S at 3.52 Å]. Fe has 6 S (2 at 2.42, 2 at 2.70 and 2 at 2.72 Å) [FeS₆ octahedron, uneven bonds, angles 82 to 98°]. Sb1 has 5 S (3 at 2.47 to 2.66 and 2 at 3.17 to 3.29 Å). Sb2 and Sb3 have 5 S at 2.46 to 3.18 Å. S1 has 1 Fe at 2.42 Å and 2 Sb at 2.54 and 2.87 Å. S2 has 4 Sb at 2.67 to 3.18 Å and 1 Pb at 2.86 Å. S3 has 4 Sb (1 at 2.58 and 3 at 2.98 to 3.29 Å) and 1 Pb at 2.81 Å. S4 has 2 Sb at 2.55 and 2.66 Å (103° apart) and 1 Pb at 3.43 Å. S5 has 1 Sb at 2.47 Å and 2 Pb at 2.86 and 2.87 Å. S6 has 1 Sb at 2.46 Å and 4 Pb at 2.96 to 3.31 Å. S7 has 1 Sb at 2.46 Å, 2 Fe at 2.70 and 2.72 Å and 2 Pb at 3.13 and 3.17 Å. The shortest Fe–Sb distance is 3.60 Å.", "The strongest bonds, judged by their lengths, form chains, and the shortest contact between those is Pb–S at 3.43 Å.", "DFT ends in this structure both from the starting structure and from a learned potential's guess.", "Formation energy: −0.305 eV per atom, from fcc Pb (space group Fm-3m), ferromagnetic bcc Fe (space group Im-3m), rhombohedral Sb (space group R-3m) and orthorhombic S₈ (space group Fddd).", "Magnetism: undecided, since the lowest states are too close to rank with confidence. One has a net moment of 4.0 μB per formula unit, and the results here are for another, which is antiferromagnetic, with no net moment. Spins are parallel out to 12.24 Å, and opposed in all of the Fe–Fe pairs at 13.69 Å and in all at 14.20 Å. The spins form alternating (010) layers, 10.7 Å apart. The moments within atomic spheres, whose radii are about 0.4 of each atom's shortest bond and so grow with it, are Fe ±3.31, S1 ±0.04, S7 ±0.05 μB.", "This is the lowest state found from ten collinear starts. On the structure relaxed from parallel spins, rougher runs with fewer k-points give the states these energies in meV per Fe, by the share of Fe–Fe pairs that are opposed: this order (none at 4.08 Å and all at 13.69 Å), −0.2; none at 4.08 Å and half at 13.69 Å, −0.1; parallel, 0; all at 4.08 Å and all at 13.69 Å, +15.9. With the full k-points, and relaxed only where that promised a gain, this state lies 0.2 meV per Fe below parallel spins. Relaxing this order promised next to no gain, so its structure is the one to which the parallel start relaxed. The list leaves out further states, from +15.9 up.", "Band gap (RPBE): 0.26 eV, indirect, from a point near k = (0.29, 0.08, −0.18) to the zone-boundary point k = (0, 0, 0.5). The least direct gap is 0.47 eV, at the zone-boundary point k = (0.5, 0, −0.5). Spin–orbit coupling, which is left out, may narrow or close this gap. In our tests on 186 insulators with lead, pooled over methods from PBE and r²SCAN to hybrids and G₀W₀, it took 0.3 eV off the gap in the median, and up to 1.4. Here k is in the reciprocal axes of the conventional cell."]}, "run_times": {"this_calculation": ["The learned potential PET-OMat, first guess at the structure, which DFT may not use (50 atoms): 16 s on 4 vCPUs (AMD EPYC).", "RPBE single point, 18 runs (spin-polarised): from 18 s (50 atoms, 10 k-points, light settings) to 89 s (50 atoms, 48 k-points) on 16 vCPUs, summing to 14 min.", "RPBE single point (50 atoms, 10 k-points, light settings): 88 s on 4 vCPUs (Intel Xeon).", "RPBE relaxation, 7 runs (50 atoms, spin-polarised): from 27 s (8 k-points, 2 steps) to 6.4 min (16 k-points, 9 steps) on 16 vCPUs, summing to 18 min.", "RPBE single point with band energies, 2 runs (50 atoms, 40 k-points, spin-polarised): 2.2 min (bands at 59 k-points) and 4.3 min (bands at 75 k-points) on 16 vCPUs (AMD EPYC).", "Together these used 10 vCPU-hours."]}}